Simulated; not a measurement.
{"formula": "Ca2YNbO6", "space_group": "P2_1/c", "property": "dielectric response", "method": {"name": "r²SCAN perturbation theory, at 0 K", "program": "our DFT code", "known_error": "In our tests against measurements, in r²SCAN, electronic permittivities under 5, in transition metals' compounds, were typically 10% off (4 crystals), and static ones from 20 to 40 were 16% off (20, mostly measured at room temperature)."}, "notes": ["The indices and the reflectance, at normal incidence, hold well below the gap and above the vibrations, and the polarisability is by Clausius and Mossotti's relation. A single permittivity is a mean over directions, and the single index and the reflectance follow from the mean electronic permittivity. The principal indices are listed lowest first, and the birefringence is their spread.", "Tensors have x along a and y in the plane of a and b, and a Born tensor is that of the atom at its site's listed position, with a row for each direction of the field. An element's sites are numbered in the structure's order.", "The listed frequencies are harmonic, at Γ and transverse, with each degenerate set given once. Stability away from Γ wasn't calculated.", "The remaining notes are on the crystal's structure and ground state.", "In a wide-gap oxide of Ti, V, Nb, Ta, Mo or W, the gap in r²SCAN is typically 0 to 15% below the measured edge of absorption, by our tests."], "values": {"static_permittivity": 39.3, "electronic_permittivity": 4.27, "ionic_permittivity": 35.0, "refractive_index": 2.07, "principal_refractive_indices": [2.049, 2.072, 2.079], "birefringence": 0.029, "reflectance_below_the_gap": 0.121, "electronic_polarisability_Å3_per_formula_unit": 16.3, "static_permittivity_tensor": [[29.3, 0, 7.8], [0, 27.9, 0], [7.8, 0, 60.7]], "electronic_permittivity_tensor": [[4.28, 0, -0.04], [0, 4.32, 0], [-0.04, 0, 4.22]], "born_charges_e": [{"site": "Ca", "mean": 2.41, "tensor": [[2.47, -0.12, -0.1], [-0.2, 2.43, 0.05], [0.04, 0.17, 2.33]]}, {"site": "Y", "mean": 4.46, "tensor": [[4.38, -0.44, 0.61], [0.29, 4.61, 0.1], [-0.46, 0.31, 4.37]]}, {"site": "Nb", "mean": 6.75, "tensor": [[6.79, -0.38, -0.51], [0.11, 6.79, -0.08], [0.21, -0.19, 6.66]]}, {"site": "O1", "mean": -2.66, "tensor": [[-2.06, -0.02, -0.42], [-0.12, -1.76, 0.21], [-0.42, 0.21, -4.16]]}, {"site": "O2", "mean": -2.67, "tensor": [[-3.31, 1.22, 0.26], [1.23, -2.9, -0.1], [0.28, -0.07, -1.82]]}, {"site": "O3", "mean": -2.68, "tensor": [[-2.69, -1.17, 0.21], [-1.21, -3.47, 0.43], [0.22, 0.43, -1.87]]}], "infrared_active_frequencies_cm-1": [75, 95, 116, 129, 131, 138, 168, 174, 180, 191, 197, 209, 211, 240, 252, 260, 280, 284, 296, 318, 331, 340, 350, 370, 407, 414, 448, 474, 486, 495, 503, 525, 536], "permittivity_that_each_adds": [13.8, 0.19, 1.06, 0.65, 0.1, 1.04, 0.16, 1.65, 2.71, 0.39, 2.82, 1.74, 0.18, 0.67, 0.07, 0.02, 0.12, 1.72, 0.12, 0.79, 0.07, 1.35, 1.54, 0.16, 0.08, 0.02, 0.0, 0.22, 0.56, 0.38, 0.15, 0.44, 0.01], "other_optical_frequencies_cm-1": [132, 147, 155, 190, 195, 216, 221, 252, 261, 264, 313, 322, 378, 393, 433, 434, 440, 471, 529, 548, 553, 675, 762, 768], "highest_polar_longitudinal_frequency_cm-1": 726}, "measured": ["Measured on Ca(Y0.5Nb0.5)O3 (alloy, orthorhombic Pbnm, Pnma): static permittivity 31 (ceramic, microwave frequency)."], "structure": {"cell": {"a": 5.582, "b": 5.817, "c": 9.787, "beta": 124.66}, "sites": [["Ca", "4e", 0.2618, 0.0546, 0.7465], ["Y", "2a", 0, 0, 0], ["Nb", "2d", 0.5, 0, 0.5], ["O", "4e", 0.1531, 0.0489, 0.2666], ["O", "4e", 0.2655, 0.6835, 0.0548], ["O", "4e", 0.3877, 0.2148, 0.0663]], "relaxed_in": "r²SCAN", "starting_structure": "a calculated one from the Materials Project"}, "ground_state": {"method": "r²SCAN", "program": "our DFT code", "energy_above_hull_meV_per_atom": 10, "magnetic_order": "none"}, "notes_on_the_results": {"notes": ["Of the 35.0 that the ions add to the mean permittivity, 13.8 comes from the vibration at 75 cm⁻¹ (kinetic energy 59% O, 22% Ca and 13% Y) and 2.82 from that at 197 cm⁻¹ (55% Y, 26% O and 13% Nb). The polar vibrations' mean frequency, weighted by what each adds and taken over inverse squares, is 108 cm⁻¹.", "The lowest optical vibration's kinetic energy is 59% O, 22% Ca and 13% Y, and the highest one's 100% O.", "The structure's symmetry forbids piezoelectricity.", "The remaining notes are on the crystal's structure and ground state.", "An estimate puts this formula's other structure higher. It rests on a stored DFT result in VASP's r²SCAN, shifted by a fit to the scale of our DFT code's r²SCAN. Only the shift depends on a structure that a learned potential relaxed."]}, "run_times": {"this_property": ["Our DFT code, r²SCAN DFPT Γ-point phonons, permittivity and Born charges with their ground state (20 atoms, 36 k-points, further k-points of its own for the field's response): 58 s on 16 vCPUs (Intel Xeon)."]}}